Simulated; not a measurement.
{"formula": "Sc4GeSe3", "space_group": "I4/mmm", "property": "surface energy and work function", "of": {"face": "(1 0 1)", "terminations": ["ScSe, with ScGe at 1.20 Å beneath it as cut", "ScSe, with ScSe at 1.25 Å and ScGe at 2.45 Å beneath it as cut"]}, "method": {"name": "r²SCAN on a slab", "program": "dft", "known_error": "In our r²SCAN tests, work functions were 0.2 eV too low on average and up to 0.7 (37 faces of 16 crystals), and five elements' mean surface energies within 21% of measurement; compounds' are untested."}, "notes": ["The surface stress is rough: in our test on one face of a metal, it went from 0.8 to 1.9 N/m with the mesh and the thickness.", "The cut breaks 14.9 Sc–Se (2.73 to 2.86 Å) and 3.0 Sc–Ge (2.73 Å) bonds per nm², for the two new faces together.", "The slab's two sides differ, so its energy and stress are their means, and any pair of numbers is in the order of the terminations.", "The slab is bare and stoichiometric. A learned potential (PET-OMat) chose its cut and starting positions, from which r²SCAN relaxed it, with its middle held. A reconstruction may have been missed, and no other thickness was tried."], "values": {"mean_surface_energy_J_per_m2": 0.88, "work_function_eV": [3.14, 2.87], "mean_tensile_surface_stress_averaged_over_directions_N_per_m": 1.0, "outer_atoms_move_out_from_slab_middle_A": [{"Se": 0.11, "Sc": -0.2}, {"Sc": -0.3, "Se": 0.12}]}, "structure": {"cell": {"a": 5.463, "c": 11.009}, "sites": [["Sc", "4c", 0, 0.5, 0], ["Sc", "4e", 0, 0, 0.2401], ["Ge", "2a", 0, 0, 0], ["Se", "2b", 0, 0, 0.5], ["Se", "4d", 0, 0.5, 0.25]], "relaxed_in": "r²SCAN", "starting_structure": "a calculated one from the Alexandria database", "slab": {"atoms": 24, "thickness_A": 14.7, "surface_cell": {"a": 5.46, "b": 6.72, "gamma": 114.0}}}, "ground_state": {"method": "r²SCAN", "program": "dft", "energy_above_hull_meV_per_atom": 0, "magnetic_order": "none"}, "notes_on_the_results": {"notes": ["Another cut of this face gives 0.89 J/m²."]}, "run_times": {"this_property": ["The learned potential PET-OMat, first guess at the structure, which DFT may not use (8 atoms): 9 s on 4 vCPUs (AMD EPYC).", "The learned potential PET-OMat, screening and relaxations of candidate slabs, 3 runs (at most 112 atoms): from 30 s (1 face) to 76 s (12 faces) on 16 vCPUs, summing to 2.5 min.", "r²SCAN relaxation in a fixed cell, 4 runs (cell with vacuum): from 25 s (24 atoms, 49 k-points, 5 steps) to 51 s (48 atoms, 21 k-points, 4 steps) on 16 vCPUs (AMD EPYC), summing to 2.3 min.", "r²SCAN single point, 6 runs: from 26 s (24 atoms, 100 k-points, cell with vacuum) to 77 s (48 atoms, 50 k-points, cell with vacuum) on 16 vCPUs (AMD EPYC), summing to 4.3 min.", "r²SCAN single point, 2 runs (8 atoms): 49 s (1,200 k-points) and 56 s (1,400 k-points) on 4 vCPUs (AMD EPYC).", "Together these used 2.5 vCPU-hours.", "These runs were for 4 cuts of its faces together."]}}